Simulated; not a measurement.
{"conductor": "RuAl (CsCl type)", "boundary": "Σ43 (335)[1-10] symmetric tilt boundary", "disorientation_deg": 60.8, "series": ["The resistance of grain boundaries in RuAl (CsCl type): symmetric tilt about [1-10]", "The resistance of the Σ43 (335)[1-10] symmetric tilt boundary in cubic conductors"], "method": "Landauer transmission at zero bias between two semi-infinite perfect crystals, from plane-wave PAW DFT in our DFT code, in r²SCAN, PBEsol and LAK (the meta-GGA of Lebeda, Aschebrock and Kümmel), all on one structure. The junction's potential comes from a slab of 239 atoms, with about 15 Å or more of each crystal, k-points that span 57 Å or more, Fermi–Dirac occupations at 300 K and no search for lower electronic states. Each crystal's potential comes from a bulk run of its own. The plane waves fade out smoothly around 450 eV in r²SCAN, 360 eV in PBEsol and 570 eV in LAK. The conductance per area, G, is averaged over the electrons' energies at 300 K, with the atoms at rest, and is summed over 222 inequivalent k-points in r²SCAN, which the program refined. With G₁ and G₂ the perfect crystals' ballistic conductances, the specific resistance is 1/G − (1/G₁ + 1/G₂)/2, a formula that takes the arriving electrons' directions to be randomised. 1 fΩ m² is 10⁻¹⁵ Ω m². In r²SCAN, PBEsol and LAK we left out the program's second self-consistent run, at 300 K and on refined k-points.", "structure_found_by": "The clean boundary is flat, ordered and at 0 K. 3,471 trials on interatomic potentials, ranked by the learned potential PET-MAD, proposed its forms, at the crystal's own composition. r²SCAN relaxed the best in a periodic bicrystal, whose boundaries are about 13 Å apart, and this is the lowest that ended soundly, or the simplest that ties with it. It was then set between two perfect crystals at r²SCAN's lattice, which were held at the offset of that bicrystal's grains, and r²SCAN relaxed the 25 Å between them again, in a slab with about 7 Å or more of each.", "tests": "On 15 ordered grain boundaries in 11 conductors, 25 Å of each crystal in the slab changed the resistance by at most 0.5%. Relaxing a region about 10 Å thicker around each of those boundaries changed its resistance by at most 2%. As a second code, SIESTA with TBtrans repeated 200 of our smaller ordered boundaries in PBEsol, on the same structures and by the same formula. Of those, 95 had a guest, and 183 were drawn at random. It gave no result on 2 more. Our DFT code's whole resistance differed from SIESTA's by a median 1.3%, and by at most 20%.", "lab_check": "We found no usable measurement of the resistance of a boundary or fault in such a compound. On elemental metals' clean boundaries this method missed its lab check, as in earlier studies, since real polycrystals resisted up to several times as much.", "results": {"r²SCAN": {"specific_resistance_fOhm_m2": 0.825, "conductance_per_fOhm_m2": 0.6455, "perfect_crystal's_ballistic_conductance_per_fOhm_m2": 1.38, "percent_of_channels_reflected": 53.2, "program's_estimate_of_the_k_sum's_error_in_the_conductance_percent": 0.8}, "PBEsol": {"specific_resistance_fOhm_m2": 0.798, "conductance_per_fOhm_m2": 0.6562, "perfect_crystal's_ballistic_conductance_per_fOhm_m2": 1.38, "percent_of_channels_reflected": 52.4, "change_in_the_resistance_on_every_other_k_point_percent": 0.3}, "LAK": {"specific_resistance_fOhm_m2": 0.858, "conductance_per_fOhm_m2": 0.6315, "perfect_crystal's_ballistic_conductance_per_fOhm_m2": 1.38, "percent_of_channels_reflected": 54.2, "program's_estimate_of_the_k_sum's_error_in_the_conductance_percent": 0.8}}, "range_across_methods_as_percent_of_their_mean": 7.2, "resistivity_that_one_such_boundary_across_a_line_every_10_nm_would_add_uOhm_cm": {"r²SCAN": 8.25, "PBEsol": 7.98, "LAK": 8.58}, "copper_calculated_likewise": {"boundary": "Σ5 (210)[001] symmetric tilt boundary", "specific_resistance_fOhm_m2": {"r²SCAN": 0.142, "PBEsol": 0.14, "LAK": 0.146}, "this_boundary's_over_that": {"r²SCAN": 5.8, "PBEsol": 5.7, "LAK": 5.9}}, "the_boundary": {"about": "In r²SCAN, for the clean boundary in the periodic bicrystal. A bond joins unlike atoms within 3.23 Å. An atom is disturbed if its neighbours lie, as a root mean square, over a tenth of the shortest bond from their places in either grain. The grains are distorted even in their middles, so the bicrystal's two boundaries interact. ", "lattice_constants_A": [2.983, 2.983, 2.983], "energy_J_m2": 1.422, "excess_volume_A3_per_A2": 0.26, "repeat's_area_A2": 58.4, "the_boundary's_plane_is": "a mirror", "disturbed_atoms_per_nm2": 32.6, "net_bonds_missing_per_nm2": 10.3, "shortest_distances_A": {"bicrystal": {"Al–Al": 2.66, "Al–Ru": 2.4, "Ru–Ru": 2.3}, "bulk": {"Al–Al": 2.98, "Al–Ru": 2.58, "Ru–Ru": 2.98}}}, "its_electrons": {"method": "r²SCAN", "percent_reflected_at_0.15_eV_below_the_Fermi_level_at_it_and_0.15_eV_above": [54, 53, 52], "least_and_most_Bader_charge_e": {"between_the_crystals": {"Ru": [-2.29, -1.57], "Al": [1.77, 2.15]}, "in_the_lower_crystal": {"Al": 2.12, "Ru": -2.12}}}, "structure": {"repeat_in_the_plane_A": [[4.2186, 0.0, 0.0], [2.1093, 13.8318, 0.0]], "lower_crystal": {"fills_the_heights_below_A": 0.246, "vectors_A": [[4.2186, 0.0, 0.0], [2.1093, 13.8318, 0.0], [0.0, 5.1467, 0.4549]], "atoms_A": [["Ru", 1.055, 6.916, 6.273], ["Al", 1.055, 7.559, 8.775]]}, "atoms_between_A": [["Ru", 3.164, 9.165, 0.354], ["Al", 3.164, 11.742, 0.577], ["Ru", 1.055, 0.49, 0.816], ["Al", 1.055, 3.058, 1.051], ["Ru", 1.055, 5.623, 1.274], ["Al", 5.273, 8.193, 1.483], ["Ru", 5.273, 10.772, 1.703], ["Al", 5.273, 13.357, 1.95], ["Ru", 3.164, 2.102, 2.193], ["Al", 3.164, 4.663, 2.426], ["Ru", 3.164, 7.223, 2.636], ["Al", 3.164, 9.805, 2.836], ["Ru", 3.164, 12.39, 3.069], ["Al", 1.055, 1.134, 3.323], ["Ru", 1.055, 3.698, 3.572], ["Al", 1.055, 6.254, 3.782], ["Ru", 5.273, 8.819, 3.968], ["Al", 5.273, 11.41, 4.165], ["Ru", 3.164, 0.18, 4.448], ["Al", 3.164, 2.747, 4.732], ["Ru", 3.164, 5.298, 4.949], ["Al", 3.164, 7.864, 5.13], ["Ru", 3.164, 10.446, 5.308], ["Al", 3.164, 13.048, 5.559], ["Ru", 1.055, 1.787, 5.842], ["Al", 1.055, 4.33, 6.113], ["Ru", 1.055, 6.88, 6.285], ["Al", 5.273, 9.46, 6.426], ["Ru", 5.273, 12.063, 6.612], ["Al", 3.164, 0.845, 6.986], ["Ru", 3.164, 3.387, 7.285], ["Al", 3.164, 5.93, 7.498], ["Ru", 3.164, 8.492, 7.611], ["Al", 3.164, 11.099, 7.759], ["Ru", 3.164, 13.723, 8.058], ["Al", 1.055, 2.439, 8.414], ["Ru", 1.055, 4.964, 8.66], ["Al", 5.273, 7.513, 8.766], ["Ru", 5.273, 10.093, 8.867], ["Al", 5.273, 12.664, 8.975], ["Ru", 3.164, 1.545, 9.629], ["Al", 3.164, 4.068, 9.897], ["Al", 3.164, 9.193, 10.042], ["Ru", 3.164, 6.621, 10.052], ["Ru", 3.164, 11.784, 10.217], ["Al", 1.055, 0.595, 10.533], ["Al", 1.055, 5.636, 11.138], ["Ru", 1.055, 3.089, 11.204], ["Al", 5.273, 10.76, 11.229], ["Ru", 5.273, 8.239, 11.298], ["Ru", 5.273, 13.355, 11.397], ["Al", 3.164, 2.087, 12.547], ["Al", 3.164, 7.217, 12.547], ["Ru", 3.164, 4.66, 12.547], ["Ru", 3.164, 9.811, 12.547], ["Al", 3.164, 12.328, 12.547], ["Ru", 5.273, 13.355, 13.697], ["Ru", 5.273, 8.239, 13.795], ["Al", 5.273, 10.76, 13.865], ["Ru", 1.055, 3.089, 13.889], ["Al", 1.055, 5.636, 13.955], ["Al", 1.055, 0.595, 14.56], ["Ru", 3.164, 11.784, 14.877], ["Ru", 3.164, 6.621, 15.041], ["Al", 3.164, 9.193, 15.052], ["Al", 3.164, 4.068, 15.197], ["Ru", 3.164, 1.545, 15.464], ["Al", 5.273, 12.664, 16.118], ["Ru", 5.273, 10.093, 16.227], ["Al", 5.273, 7.513, 16.327], ["Ru", 1.055, 4.964, 16.434], ["Al", 1.055, 2.439, 16.679], ["Ru", 3.164, 13.723, 17.035], ["Al", 3.164, 11.099, 17.335], ["Ru", 3.164, 8.492, 17.482], ["Al", 3.164, 5.93, 17.595], ["Ru", 3.164, 3.387, 17.808], ["Al", 3.164, 0.845, 18.108], ["Ru", 5.273, 12.063, 18.482], ["Al", 5.273, 9.46, 18.668], ["Ru", 1.055, 6.88, 18.809], ["Al", 1.055, 4.33, 18.98], ["Ru", 1.055, 1.787, 19.252], ["Al", 3.164, 13.048, 19.535], ["Ru", 3.164, 10.446, 19.785], ["Al", 3.164, 7.864, 19.964], ["Ru", 3.164, 5.298, 20.144], ["Al", 3.164, 2.747, 20.361], ["Ru", 3.164, 0.18, 20.645], ["Al", 5.273, 11.41, 20.929], ["Ru", 5.273, 8.819, 21.126], ["Al", 1.055, 6.254, 21.311], ["Ru", 1.055, 3.698, 21.522], ["Al", 1.055, 1.134, 21.77], ["Ru", 3.164, 12.39, 22.025], ["Al", 3.164, 9.805, 22.258], ["Ru", 3.164, 7.223, 22.457], ["Al", 3.164, 4.663, 22.667], ["Ru", 3.164, 2.102, 22.9], ["Al", 5.273, 13.357, 23.144], ["Ru", 5.273, 10.772, 23.39], ["Al", 5.273, 8.193, 23.61], ["Ru", 1.055, 5.623, 23.82], ["Al", 1.055, 3.058, 24.043], ["Ru", 1.055, 0.49, 24.278], ["Al", 3.164, 11.742, 24.517], ["Ru", 3.164, 9.165, 24.739]], "upper_crystal": {"fills_the_heights_above_A": 24.848, "vectors_A": [[-4.2186, 0.0, 0.0], [-2.1093, -13.8318, 0.0], [0.0, -5.1467, 0.4549]], "atoms_A": [["Ru", 1.055, 6.916, 18.82], ["Al", 1.055, 6.273, 21.322]]}}, "run_times": ["r²SCAN relaxation between two leads, in our DFT code (169 atoms): 155 s on 32 vCPUs (AMD EPYC).", "r²SCAN transmission in our DFT code (239 atoms): 2,179 s on 32 vCPUs (AMD EPYC).", "PBEsol transmission in our DFT code (239 atoms): 2,158 s on 32 vCPUs (AMD EPYC).", "LAK transmission in our DFT code (239 atoms): 6,340 s on 32 vCPUs (AMD EPYC)."]}